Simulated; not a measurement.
{"formula": "Cd2Ta2O7", "space_group": "Fd-3m", "property": "band gap under pressure", "method": {"name": "r²SCAN, from cells of slightly less and more volume with the shape and atoms relaxed, at 0 K", "program": "dft", "known_error": "In our tests of r²SCAN on nine mostly stiff crystals without moments, the gap's dE/d ln V was on average 1.0 eV from the measured one and its dE/dP 7 meV per GPa, though a soft crystal's error per GPa can be many times that."}, "notes": ["The slopes leave out spin–orbit coupling, which can change them.", "The remaining notes are on the crystal's structure and ground state.", "The gap in r²SCAN is typically 20 to 30% too narrow, by our tests."], "caution": "Some of these results are doubtful; see the notes after them.", "structure": {"origin_choice": 2, "cell": {"a": 10.391}, "sites": [["Cd", "16c", 0, 0, 0], ["Ta", "16d", 0.5, 0.5, 0.5], ["O", "8a", 0.125, 0.125, 0.125], ["O", "48f", 0.4321, 0.125, 0.125]], "relaxed_in": "r²SCAN", "starting_structure": "a measured one from the Crystallography Open Database"}, "values": {"gap_slope_with_pressure_meV_per_GPa": null, "gap_slope_with_log_volume_eV": null, "least_direct_gap_slope_with_log_volume_eV": null, "hydrostatic_bulk_modulus_GPa": 175}, "ground_state": {"method": "r²SCAN", "program": "dft", "energy_above_hull_meV_per_atom": 0, "band_gap_eV": 2.65, "band_gap_with_spin_orbit_eV": 2.63, "magnetic_order": "none"}, "notes_on_the_results": {"notes": ["With 2% less and more volume (steps of 0.02 in ln V), and the shape and atoms relaxed, the pressure changes by +3.63 and −3.35 GPa, which is a bulk modulus of 175 GPa.", "The r²SCAN gap changes by +35 meV when squeezed and by −47 meV when stretched. Those make no single slope. The squeezed side alone gives a dE/d ln V of −1.76 eV and the stretched side −2.37, and neither counts as a result.", "The least direct gap changes by +19 meV when squeezed and by −37 meV when stretched. Those make no single slope. The squeezed side alone gives a dE/d ln V of −0.97 eV and the stretched side −1.85, and neither counts as a result."]}, "run_times": {"this_property": ["r²SCAN relaxation in a fixed cell, 3 runs (22 atoms, 5×5×5 k-mesh): from 8 s (2 steps) to 10 s (3 steps) on 16 vCPUs (AMD EPYC), summing to 27 s.", "r²SCAN single point with band energies, 3 runs (22 atoms, bands at 9 k-points): from 9 s (3×3×3 k-mesh) to 12 s (4×4×4 k-mesh) on 4 vCPUs (AMD EPYC), summing to 31 s.", "Together these used 9.3 vCPU-minutes."]}}